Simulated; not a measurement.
{"formula": "Cs2HPO3", "space_group": "Pnma", "property": "electric field gradients and quadrupole couplings", "method": {"name": "r²SCAN", "program": "dft", "known_error": "In our tests on 74 crystals, 83 quadrupole couplings of various elements lay typically 10% from the measured ones, and within 25% four times in five, though small ones can be far off."}, "notes": ["The gradients are for atoms at rest. Vzz is the tensor's principal value of largest size. A coupling is the size of eQVzz/h, for the isotope's tabulated quadrupole moment Q (Stone, IAEA, INDC(NDS)-0833, 2021). A site's number counts its element's sites in the structure's order.", "Our tests had no ²H. Where water or a CH₃, NH₃ or NH₄ group turns, a measured coupling is an average, and can be far smaller.", "The remaining notes are on the crystal's structure and ground state.", "The gap in r²SCAN is typically 20 to 30% too narrow, by our tests."], "values": {"sites": {"Cs1": {"Vzz_1e21_V_per_m2": -8.32, "asymmetry": 0.06, "isotope": "133Cs", "quadrupole_coupling_size_MHz": 0.69, "highest_NQR_line_MHz": 0.148}, "Cs2": {"Vzz_1e21_V_per_m2": 8.37, "asymmetry": 0.16, "isotope": "133Cs", "quadrupole_coupling_size_MHz": 0.694, "highest_NQR_line_MHz": 0.148}, "H": {"Vzz_1e21_V_per_m2": 1.54, "asymmetry": 0.01, "isotope": "2H", "quadrupole_coupling_size_MHz": 0.107, "highest_NQR_line_MHz": 0.08}, "P": {"Vzz_1e21_V_per_m2": 2.85, "asymmetry": 0.08}, "O1": {"Vzz_1e21_V_per_m2": 6.85, "asymmetry": 0.28, "Vzz_axis": "towards a neighbouring P", "isotope": "17O", "quadrupole_coupling_size_MHz": 4.24, "highest_NQR_line_MHz": 1.25}, "O2": {"Vzz_1e21_V_per_m2": 6.76, "asymmetry": 0.27, "Vzz_axis": "towards a neighbouring P", "isotope": "17O", "quadrupole_coupling_size_MHz": 4.18, "highest_NQR_line_MHz": 1.24}}}, "structure": {"cell": {"a": 8.261, "b": 6.415, "c": 11.029}, "sites": [["Cs", "4c", 0.0045, 0.25, 0.2203], ["Cs", "4c", 0.1645, 0.25, 0.581], ["H", "4c", 0.061, 0.25, 0.931], ["P", "4c", 0.2347, 0.25, 0.9179], ["O", "4c", 0.3007, 0.25, 0.0471], ["O", "8d", 0.2266, 0.5512, 0.3482]], "relaxed_in": "r²SCAN", "starting_structure": "a guess, made by putting other elements into another crystal's structure, and relaxing or resizing it with learned potentials"}, "ground_state": {"method": "r²SCAN", "program": "dft", "energy_above_hull_meV_per_atom": 0, "magnetic_order": "none"}, "notes_on_the_results": {"notes": ["By Löwdin's projections, O1's p orbital along the axis of Vzz holds 1.55 electrons, and the two across it 1.74 each on average; O2's p orbital along the axis of Vzz holds 1.55 electrons, and the two across it 1.75 each on average. These counts move charge from anions to cations, so they compare only between sites with like neighbours, and to about 0.03 electron. In our tests an imbalance of under 0.2 electron followed the gradient poorly."]}, "run_times": {"this_property": ["r²SCAN single point with electric field gradients (28 atoms, 72 k-points): 22 s on 16 vCPUs (Intel Xeon).", "r²SCAN single point (28 atoms, 72 k-points): 23 s on 16 vCPUs (Intel Xeon).", "Together these used 12 vCPU-minutes."]}}